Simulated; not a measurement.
{"formula": "HgBeTe2", "space_group": "P-4m2", "property": "Pockels effect", "method": {"name": "r²SCAN perturbation theory for χ⁽²⁾, the Raman tensors and the Born charges, and r²SCAN+rVV10 finite displacements for the vibrations at Γ, in a clamped cell at 0 K and at low optical frequency", "program": "The DFT code, with our own scripts for combining those by Veithen, Gonze and Ghosez's formula", "known_error": "In our tests on three crystals whose gaps in r²SCAN are under 1.5 eV, CdSe's r was 0.9 times the measured one, GaAs's 1.4 times, and CuCl's had the wrong sign."}, "notes": ["r is in Voigt's notation, with x, y and z along a, b and c. Symmetry gives the entries that aren't listed, and all change sign in the inverted crystal.", "Each largest value is over all polarisations of the light and directions of the field. The field's sense, which isn't given, is the one that makes r positive, and its parts' signs follow that.", "A field E changes the refractive index n by −n³rE/2.", "If spin–orbit coupling, which this response leaves out, makes the real gap narrower than r²SCAN's is without it, the electrons' response is probably larger, and if it closes or inverts the gap these values don't hold.", "The tests that give the known error had no compound of Hg.", "The remaining notes are on the crystal's structure and ground state.", "Without spin–orbit coupling, a narrow gap in r²SCAN+rVV10 of a compound of Sb, Te, Hg or Tl can be too wide as well as too narrow.", "With spin–orbit coupling a gap in r²SCAN+rVV10 is usually too narrow, so it needn't be nearer the real one than the gap without."], "values": {"largest_r_pm_per_V": 10.4, "largest_n3r_pm_per_V": 311, "largest_n3r_over_the_permittivity_along_the_field_pm_per_V": 19.1, "of_the_largest_r": {"light_polarised": "at θ = 46° from z and φ = 0° from x", "field": "at θ = 80° from z and φ = 0° from x", "electrons_part_pm_per_V": 3.71, "ions_part_pm_per_V": 6.73, "clamped_permittivity_along_the_field": 16.3, "vibrations_that_give_most": [{"frequency_cm-1": 40, "part_pm_per_V": 7.74, "kinetic_energy": "59% on Te and 37% on Hg"}]}, "r_pm_per_V": {"r51": 10.3, "r13": 3.53}, "electrons_parts_pm_per_V": {"r51": 3.44, "r13": 3.59}, "ions_parts_pm_per_V": {"r51": 6.84, "r13": -0.06}, "refractive_indices_for_light_polarised": {"across c": 3.069, "along c": 3.134}}, "structure": {"cell": {"a": 4.238, "c": 6.248}, "sites": [["Hg", "1a", 0, 0, 0], ["Be", "1c", 0.5, 0.5, 0.5], ["Te", "2g", 0, 0.5, 0.2919]], "relaxed_in": "r²SCAN+rVV10", "starting_structure": "a calculated one from the Open Quantum Materials Database"}, "ground_state": {"method": "r²SCAN+rVV10", "program": "dft", "energy_above_hull_meV_per_atom": 52, "magnetic_order": "none"}, "notes_on_the_results": {"notes": ["The electrons' response keeps r²SCAN's own gap, which is about 0.8 eV on its k-mesh, though a mesh can miss the band edges. The cell is clamped, as above its acoustic resonances, so the part that a piezoelectric strain adds is left out.", "The product n³r is largest for about the same light and field as r.", "The ratio of n³r to the clamped permittivity along the field is largest for about the same light and field as r."]}, "run_times": {"this_property": ["r²SCAN DFPT Raman tensors and χ⁽²⁾ with their ground state (4 atoms, 144 k-points, 1,352-point k-mesh for the density and further k-points of its own for the field's response): 2.6 min on 16 vCPUs (Intel Xeon).", "r²SCAN+rVV10 finite-difference Γ-point phonons with their ground state (4 atoms, 192 k-points): 17 s on 16 vCPUs (AMD EPYC).", "r²SCAN DFPT permittivity and Born charges with their ground state (4 atoms, 192 k-points, 1,296-point k-mesh for the density and further k-points of its own for the field's response): 2.2 min on 4 vCPUs (Intel Xeon).", "Together these used 55 vCPU-minutes."]}}